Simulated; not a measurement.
{"formula": "CaGdCuSeS2", "space_group": "Cmcm", "property": "relaxed structure and formation energy", "method": {"name": "r²SCAN", "program": "dft", "known_error": "On compounds other than oxides and halides in our tests, it missed measured formation enthalpies by 0.06 eV per atom and volumes by 1.6% on average. Its competing phases and elements may have used any of our builds. Put on one zero, their energies agreed within 0.13 meV per atom in nine of ten, but about one magnetic run in fifty ended in another state."}, "notes": ["A learned potential took the relaxation's first steps, and DFT finished it. No distortion of lower symmetry was looked for, except any that an order of spins or orbitals brings, so the crystal may be unstable against one.", "The hull is built from a list of measured and predicted phases of these elements, in the same method. Most of those were relaxed by a learned potential and then loosely by DFT, which in a few left the potential's cell as it was.", "In our tests the cohesive energies of 22 transition metals missed by 0.4 eV per atom on average, and a compound carries its elements' errors in proportion.", "Our list of phases has no other structure of this formula, so none was compared.", "The gap in r²SCAN is typically 20 to 30% too narrow, by our tests.", "r²SCAN can choose the wrong magnetic order, or give one to a crystal that really has none."], "caution": "Some of these results are doubtful; see the notes after them.", "values": {"formation_energy_eV_per_atom": -1.813, "energy_above_hull_meV_per_atom": 22, "cohesive_energy_eV_per_atom": 4.89, "band_gap_eV": 1.44, "gap_is_direct": false, "least_direct_gap_eV": 1.48, "density_g_per_cm3": 5.02, "volume_Å3_per_atom": 22.29, "magnetic_order": "antiferromagnetic", "kind_of_order_is_decided_in_this_method": false, "net_moment_μB_per_formula_unit": 0.0, "dimensions_of_bonding": 3, "is_polar": false, "nearest_neighbours_Å": {"Cu–S": 2.3, "Cu–Se": 2.47, "Gd–S": 2.76, "Ca–S": 2.93}, "neighbours": {"Ca": "4 S at 2.93 Å and 2 Se at 2.97 Å [CaS₄Se₂ trigonal prism]", "Gd": "4 S at 2.76 Å, 2 Se at 2.92 Å and 4 Cu at 3.31 Å [GdS₄Se₂ octahedron]", "Cu": "2 S at 2.30 Å, 2 Se at 2.47 Å, 2 Ca at 3.31 Å and 4 Gd at 3.31 Å [CuS₂Se₂ tetrahedron, angles 103 to 113°]", "Se": "2 Cu at 2.47 Å (104° apart), 2 Gd at 2.92 Å and 2 Ca at 2.97 Å", "S": "1 Cu at 2.30 Å, 2 Gd at 2.76 Å and 2 Ca at 2.93 Å"}, "shortest_distances_of_other_pairs_Å": {"Ca–Ca": 3.9, "Gd–Gd": 3.9, "Cu–Cu": 3.9, "Ca–Gd": 4.0}, "lowest_mixture_of_other_formulas": [{"formula": "GdCuS2", "space_group": "P2_1/c", "share_of_atoms": 0.667, "formation_energy_eV_per_atom": -1.59, "structure_is_from": "the Materials Project"}, {"formula": "CaSe", "space_group": "Fm-3m", "share_of_atoms": 0.333, "formation_energy_eV_per_atom": -2.324, "structure_is_from": "the Materials Project"}], "energy_above_that_mixture_meV_per_atom": 22}, "structure": {"cell": {"a": 3.904, "b": 12.872, "c": 10.646}, "sites": [["Ca", "4c", 0, 0.2318, 0.25], ["Gd", "4a", 0, 0, 0], ["Cu", "4c", 0, 0.524, 0.25], ["Se", "4c", 0, 0.9061, 0.25], ["S", "8f", 0, 0.3644, 0.5813]], "relaxed_in": "r²SCAN", "before_relaxation": {"source": "a calculated one from the Open Quantum Materials Database", "space_group": "Cmcm", "cell": {"a": 3.887, "b": 13.027, "c": 10.515}, "sites": [["Ca", "4c", 0, 0.2312, 0.25], ["Gd", "4a", 0, 0, 0], ["Cu", "4c", 0, 0.5253, 0.25], ["Se", "4c", 0, 0.9049, 0.25], ["S", "8f", 0, 0.3631, 0.5787]]}}, "notes_on_the_results": {"notes": ["The lowest orders that were compared lie within 1 meV per magnetic atom of each other, so in this method the crystal would order only below about 10 K, if at all, unless other pairs of spins couple more strongly.", "Through its 2 Se and 4 S, Ca shares faces with 2 Ca, edges with 2 Gd and 3 Cu, and corners with 8 Gd and 2 Cu. Through its 2 Se and 4 S, Gd shares edges with 2 Ca, 2 Gd and 4 Cu, and corners with 8 Ca and 2 Gd (Gd–Se–Gd 131°). Through its 2 Se and 2 S, Cu shares edges with 3 Ca and 4 Gd, and corners with 2 Ca and 2 Cu (Cu–Se–Cu 104°).", "The formation energy is relative to fcc Ca, ferromagnetic hcp Gd, fcc Cu, trigonal Se and orthorhombic S₈.", "The magnetic order is undecided, since the lowest states are too close to rank with confidence.", "The gap depends on the order: in r²SCAN and on the same k-points, another state, with a net moment of 7.0 μB per formula unit, has a gap that is 0.21 eV narrower.", "The band gap is indirect, from Γ to the zone-boundary point k = (0, 1, 0). The least direct gap lies at the zone-boundary point k = (0, 1, 0). Here k is in the reciprocal axes of the conventional cell."]}, "run_times": {"relaxation_and_ground_state": ["The learned potential PET-OMat, first guess at the structure, which DFT may not use (12 atoms): 10 s on 4 vCPUs (AMD EPYC).", "r²SCAN single point, 12 runs (spin-polarised): from 8 s (12 atoms, 24 k-points, light settings) to 43 s (24 atoms, 15 k-points, light settings) on 4 vCPUs, summing to 5.0 min.", "r²SCAN single point, 3 runs (spin-polarised): from 19 s (12 atoms, 180 k-points) to 29 s (24 atoms, 24 k-points, light settings) on 16 vCPUs (Intel Xeon), summing to 73 s.", "r²SCAN relaxation (12 atoms, 48 k-points, spin-polarised, 6 steps): 18 s on 16 vCPUs (Intel Xeon).", "r²SCAN single point with band energies, 2 runs (12 atoms, 180 k-points, spin-polarised): 20 s (bands at 10 k-points) and 38 s (bands at 60 k-points) on 16 vCPUs (Intel Xeon).", "Together these used 60 vCPU-minutes."]}}